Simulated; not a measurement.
{"formula": "Hg2CdTe2S", "space_group": "Cmc2_1", "property": "dielectric response", "method": {"name": "r²SCAN perturbation theory for the field, and r²SCAN+rVV10 finite displacements for the vibrations, at 0 K", "program": "dft", "known_error": "In our tests against measurements, in r²SCAN, electronic permittivities were typically 5% off (81 crystals)."}, "notes": ["The remaining notes are on the crystal's structure and ground state.", "The ground state's two gaps alone don't show whether spin–orbit coupling has inverted the bands.", "With spin–orbit coupling a gap in r²SCAN+rVV10 is usually too narrow, unless the bands are inverted, so it needn't be nearer the real one than the gap without."], "caution": "Some of these results are doubtful; see the notes after them.", "values": {"static_permittivity": null, "electronic_permittivity": null, "ionic_permittivity": null, "refractive_index": null, "principal_refractive_indices": null, "birefringence": null, "reflectance_below_the_gap": null, "electronic_polarisability_Å3_per_formula_unit": null, "static_permittivity_tensor": null, "electronic_permittivity_tensor": null, "born_charges_e": null, "infrared_active_frequencies_cm-1": null, "permittivity_that_each_adds": null, "other_optical_frequencies_cm-1": null, "highest_polar_longitudinal_frequency_cm-1": null}, "structure": {"cell": {"a": 13.361, "b": 7.68, "c": 7.307}, "sites": [["Hg", "8b", 0.1575, 0.1805, 0], ["Cd", "4a", 0, 0.3595, 0.4562], ["Te", "8b", 0.1608, 0.1709, 0.6125], ["S", "4a", 0, 0.3436, 0.1097]], "relaxed_in": "r²SCAN+rVV10", "starting_structure": "a calculated one from the Alexandria database"}, "ground_state": {"method": "r²SCAN+rVV10", "program": "dft", "energy_above_hull_meV_per_atom": 56, "magnetic_order": "none"}, "notes_on_the_results": {"notes": ["The numbers that follow are only as calculated, and are too unsure to count as results. In r²SCAN+rVV10 the least direct gap is only 0.21 eV, under our limit of 0.3 eV, below which the response to a field may not be converged.", "Electronic permittivity ε∞, with the ions held: 10.77 along a, 10.40 along b and 10.14 along c, with a mean of 10.44. Well below the gap and above the vibrations, the mean gives a refractive index of 3.230, and the birefringence is 0.098. The least direct gap is only 0.21 eV in r²SCAN, whose gaps are usually too narrow, so the electronic permittivity and the figures that follow from it may be too large. In our tests r²SCAN's ε∞ was 7% above measurement in GaAs, but 29% in Cu₂O, whose band edge has d states.", "Born charges in e, as means over directions: Hg +2.74, Cd +2.37, Te −2.35, S −3.16. For a shift and a field along c they are +2.86, +2.36, −2.51 and −3.06.", "Static permittivity, with the ions free and the cell held: 16.3 along a, 16.7 along b and 18.2 along c, with a mean of 17.0. Of the 6.60 that the ions add to the mean permittivity, 1.17 comes from the vibration at 115 cm⁻¹ (kinetic energy 66% Te and 26% Hg), 1.10 from that at 119 cm⁻¹ (64% Te, 20% Hg and 16% Cd) and 0.88 from that at 120 cm⁻¹ (74% Te and 20% Hg). The lowest vibration that adds 0.1 or more is at 30 cm⁻¹ (57% Hg, 24% Cd and 16% Te), and adds 0.27. The polar vibrations' mean frequency, weighted by what each adds and taken over inverse squares, is 76 cm⁻¹. That leaves out those under 30 cm⁻¹, which together add only 0.04.", "Optical vibrations at Γ, without the longitudinal shift, run from 17 to 273 cm⁻¹, and number 33. The lowest optical vibration's kinetic energy is 73% Hg and 23% Te, and the highest one's 94% S. With the field that a long polar wave brings, the highest frequency in any direction is 282 cm⁻¹, and that vibration's kinetic energy is 84% S and 15% Cd.", "The lowest frequency is too near zero to tell whether the crystal would distort, since for such a vibration a real one under 20 cm⁻¹ can't be told from an imaginary one.", "Spin–orbit coupling more than halves the gap in r²SCAN+rVV10, so these values, which leave it out, may be far off.", "The remaining notes are on the crystal's structure and ground state.", "In r²SCAN+rVV10, a gap as narrow as this crystal's is often half the real one, or less."]}, "run_times": {"this_property": ["r²SCAN+rVV10 finite-difference Γ-point phonons with their ground state (12 atoms, 5×5×5 k-mesh): 5.0 min on 16 vCPUs (AMD EPYC).", "r²SCAN DFPT permittivity and Born charges with their ground state (12 atoms, 5×5×5 k-mesh, 648-point k-mesh for the density and further k-points of its own for the field's response): 3.1 min on 16 vCPUs (AMD EPYC).", "Together these used 2.2 vCPU-hours."]}}